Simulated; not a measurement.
{"formula": "Ca2ScWO6", "space_group": "P2_1/c", "property": "a calculation that gave no result", "of": {"calculation": "magnetocrystalline anisotropy", "settings": {"functional": "r2SCAN", "self-consistent": false}}, "method": {"name": "magnetocrystalline anisotropy, for the crystal as relaxed in r²SCAN+U (U = 3 eV on W)", "program": "dft"}, "notes": ["The remaining notes are on the crystal's structure and ground state.", "The gap in r²SCAN+U may be too narrow, but a U on Mo or W can also open a gap in a crystal that is really a metal.", "The magnetic orders were compared without spin–orbit coupling, which is strong on W, and can change which is lowest.", "r²SCAN+U can choose the wrong magnetic order, or give one to a crystal that really has none.", "A U can give moments to a compound with one d electron that really has none, as it does the metal SrVO₃, and VO₂, whose ions really pair."], "caution": "The crystal's structure or ground state is in some doubt; see the notes after the results.", "structure": {"cell": {"a": 5.461, "b": 5.633, "c": 9.631, "beta": 125.2}, "sites": [["Ca", "4e", 0.2435, 0.0533, 0.752], ["Sc", "2a", 0, 0, 0], ["W", "2d", 0.5, 0, 0.5], ["O", "4e", 0.1674, 0.1874, 0.4554], ["O", "4e", 0.2552, 0.7044, 0.4486], ["O", "4e", 0.3504, 0.0324, 0.2556]], "relaxed_in": "r²SCAN+U (U = 3 eV on W)", "starting_structure": "a calculated one from the Alexandria database"}, "ground_state": {"method": "r²SCAN+U", "program": "dft", "energy_above_hull_meV_per_atom": 18, "magnetic_order": "ferromagnetic", "kind_of_order_is_decided_in_this_method": false}, "notes_on_the_results": {"notes": ["The anisotropy is not settled, since r²SCAN loses the gap that the crystal has in its ground state; and since the spins' response to spin–orbit coupling could not be solved in second variation. The finest k-mesh has 160 points, with a smearing of 0.1 eV.", "The remaining notes are on the crystal's structure and ground state.", "The lowest calculated mixture of competing phases rests on the fitted energy of W, with which that metal's compounds are usually off by 0.1 eV for each of its atoms, and seldom by over 0.3. Alloys and other metal-rich compounds of W are left out in r²SCAN+U, and one of them might lower the mixture.", "The magnetic order is undecided, since the lowest states are too close to rank with confidence.", "The gap depends on the order: in r²SCAN+U and on the same k-points, another state, with opposed spins and no net moment, has a gap that is 0.32 eV wider."]}, "run_times": {"this_calculation": ["r²SCAN single point with force-theorem magnetic anisotropy, stopped by an error (20 atoms, 40 k-points, spin-polarised): 36 s on 16 vCPUs (AMD EPYC).", "r²SCAN single point (20 atoms, 40 k-points, spin-polarised): 53 s on 4 vCPUs (AMD EPYC).", "r²SCAN single point (20 atoms, 160 k-points, spin-polarised): 40 s on 16 vCPUs (AMD EPYC).", "pymatgen, Ewald sums of magnetic dipoles: 1 s on 4 vCPUs (Intel Xeon).", "Together these used 24 vCPU-minutes."]}}